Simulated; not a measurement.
{"formula": "TlMnSnBr6", "space_group": "P312", "property": "band gap", "method": {"name": "HSE06, without phonons or spin–orbit coupling, but for the values that name the coupling", "program": "dft", "known_error": "In our tests on 44 magnetic insulators of 3d metals, HSE06 missed the measured gap, mostly an edge of absorption, by 0.7 eV on average, and was usually too wide."}, "notes": ["Whether the gap is direct is judged in the zone of the magnetic cell, which is twice as large as the crystal's primitive cell and folds its bands.", "HSE06 can hold up moments and open a false gap in a compound that is really a metal, as many with one d electron or a mixed valence are.", "That is with the moments along c, and is only an estimate, since a magnet's band edges may be other states in the two methods.", "The remaining notes are on the crystal's structure and ground state.", "r²SCAN+U+rVV10 can choose the wrong magnetic order, or give one to a crystal that really has none."], "values": {"band_gap_eV": 0.81, "gap_type": "indirect", "least_direct_gap_eV": 0.9, "band_gap_with_spin_orbit_eV": 0.78, "sizes_of_the_largest_moments_within_atomic_spheres_μB": {"Mn": 4.55, "Sn": 0.24}}, "structure": {"cell": {"a": 7.059, "c": 6.985}, "sites": [["Tl", "1a", 0, 0, 0], ["Mn", "1d", "1/3", "2/3", 0.5], ["Sn", "1f", "2/3", "1/3", 0.5], ["Br", "6l", 0.0094, 0.3758, 0.2738]], "relaxed_in": "r²SCAN+U+rVV10 (U = 1.7 eV on Mn)", "starting_structure": "a calculated one from the Alexandria database"}, "ground_state": {"method": "r²SCAN+U+rVV10", "program": "dft", "energy_above_hull_meV_per_atom": 85, "band_gap_eV": 0.36, "band_gap_with_spin_orbit_eV": 0.34, "magnetic_order": "antiferromagnetic"}, "notes_on_the_results": {"notes": ["The gap with spin–orbit coupling is HSE06's, less the 0.03 eV that the coupling takes from the gap in r²SCAN+U+rVV10 on this structure.", "The coupling changes the ground state's gap by at most a third, and on average narrows its direct gaps by under a third of the least one, so the bands are taken not to be inverted by it."]}, "run_times": {"this_property": ["HSE06 single point with band energies (18 atoms, 18 k-points, bands at 4 k-points, spin-polarised): 4.0 min on 16 vCPUs (Intel Xeon).", "HSE06 single point with band energies (18 atoms, 18 k-points, bands at 4 k-points, spin-polarised): 86 s on 32 vCPUs (Intel Xeon).", "PBEsol+U single point, 2 runs (18 atoms, 2×2×2 k-mesh, spin-polarised): 16 to 17 s each on 4 vCPUs (Intel Xeon).", "PBEsol+U search for the lowest filling of the orbitals (18 atoms, 2×2×2 k-mesh, spin-polarised, light settings): 12 s on 4 vCPUs (Intel Xeon).", "Together these used 1.9 vCPU-hours."]}}